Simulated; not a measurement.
{"formula": "ZnGaVO4", "space_group": "C2/m", "property": "dielectric response", "method": {"name": "r²SCAN+U (U = 1 eV on V) finite displacements for the vibrations and the Born charges, by forces and Berry phases, and HSE06 perturbation theory for the electronic permittivity, at 0 K, in its magnetic order", "program": "dft", "known_error": "In our tests of this method on magnetic insulators in which HSE06 gave a value, most of them with a U, the electronic permittivity was typically 5% from the measured one (12 crystals, whose mean errors reached 10%), and the static one typically 7% (15, many measured at room temperature, whose mean errors reached 21%)."}, "notes": ["Perturbation theory here doesn't take r²SCAN with spin, so the electronic permittivity is HSE06's, on the same structure.", "The indices and the reflectance, at normal incidence, hold well below the gap and above the vibrations, and the polarisability is by Clausius and Mossotti's relation. A single permittivity is a mean over directions, and the single index and the reflectance follow from the mean electronic permittivity. The principal indices are listed lowest first, and the birefringence is their spread.", "Tensors have x along a and y in the plane of a and b, and a Born tensor is that of the atom at its site's listed position, with a row for each direction of the field. An element's sites are numbered in the structure's order.", "The listed frequencies are harmonic, at Γ and transverse, with each degenerate set given once. Stability away from Γ wasn't calculated.", "The remaining notes are on the crystal's structure and ground state.", "In our tests on oxides, the gap in r²SCAN with a U missed measured ones by 0.5 eV on average, and was about as often too wide as too narrow.", "r²SCAN+U can choose the wrong magnetic order, or give one to a crystal that really has none.", "With a U, an order of the d orbitals can distort a crystal far more than it really does."], "caution": "Some of these results are doubtful; see the notes after them.", "values": {"static_permittivity": 10.9, "electronic_permittivity": 4.02, "ionic_permittivity": 6.9, "refractive_index": 2.01, "principal_refractive_indices": [1.977, 1.981, 2.058], "birefringence": 0.081, "reflectance_below_the_gap": 0.112, "electronic_polarisability_Å3_per_formula_unit": 8.83, "static_permittivity_tensor": [[10.7, 0, -0.2], [0, 12.3, 0], [-0.2, 0, 9.76]], "electronic_permittivity_tensor": [[3.91, 0, -0.01], [0, 4.23, 0], [-0.01, 0, 3.92]], "born_charges_e": [{"site": "Zn", "mean": 2.3, "tensor": [[2.32, 0, -0.05], [0, 2.25, 0], [-0.05, 0, 2.34]]}, {"site": "Ga1", "mean": 3.13, "tensor": [[3.86, 0, -0.27], [0, 2.85, 0], [-0.4, 0, 2.68]]}, {"site": "Ga2", "mean": 3.12, "tensor": [[2.61, 0, 0.07], [0, 2.82, 0], [0.17, 0, 3.93]]}, {"site": "V", "mean": 3.2, "tensor": [[2.86, 0.44, 0.03], [0.53, 4.15, 0.2], [-0.02, 0.24, 2.59]]}, {"site": "O1", "mean": -2.2, "tensor": [[-2.11, 0, 0.29], [0, -2.43, 0], [0.26, 0, -2.07]]}, {"site": "O2", "mean": -2.24, "tensor": [[-2.03, 0, 0.18], [0, -2.54, 0], [0.22, 0, -2.15]]}, {"site": "O3", "mean": -2.09, "tensor": [[-2.14, 0.12, -0.18], [0.1, -2.13, 0.11], [-0.14, 0.09, -2.0]]}], "infrared_active_frequencies_cm-1": [140, 145, 168, 175, 178, 186, 240, 244, 313, 343, 348, 397, 403, 408, 415, 434, 435, 478, 515, 518, 548, 568, 591, 661], "permittivity_that_each_adds": [0.02, 0.0, 0.13, 0.18, 0.09, 0.19, 0.26, 0.01, 0.73, 0.53, 0.0, 0.43, 1.69, 0.67, 0.43, 0.45, 0.03, 0.51, 0.0, 0.0, 0.17, 0.22, 0.14, 0.0], "other_optical_frequencies_cm-1": [131, 177, 181, 206, 329, 329, 372, 408, 442, 462, 488, 580, 590, 605, 683], "highest_polar_longitudinal_frequency_cm-1": 703}, "structure": {"cell": {"a": 10.323, "b": 5.893, "c": 5.875, "beta": 124.44}, "sites": [["Zn", "4i", 0.3759, 0, 0.6259], ["Ga", "2a", 0, 0, 0], ["Ga", "2c", 0, 0, 0.5], ["V", "4e", 0.25, 0.25, 0], ["O", "4i", 0.2347, 0, 0.7538], ["O", "4i", 0.2376, 0, 0.2171], ["O", "8j", 0.0087, 0.2259, 0.7594]], "relaxed_in": "r²SCAN+U (U = 1 eV on V)", "starting_structure": "a calculated one from the Alexandria database"}, "ground_state": {"method": "r²SCAN+U", "program": "dft", "energy_above_hull_meV_per_atom": 16, "magnetic_order": "antiferromagnetic"}, "notes_on_the_results": {"notes": ["Of the 6.90 that the ions add to the mean permittivity, 1.69 comes from the vibration at 403 cm⁻¹ (kinetic energy 69% O and 29% V), 0.73 from that at 313 cm⁻¹ (41% Ga, 24% O, 19% V and 17% Zn) and 0.67 from that at 408 cm⁻¹ (66% O, 18% V and 16% Ga). The lowest vibration that adds 0.1 or more is at 168 cm⁻¹ (54% Zn and 38% Ga), and adds 0.13. The polar vibrations' mean frequency, weighted by what each adds and taken over inverse squares, is 335 cm⁻¹.", "The lowest optical vibration's kinetic energy is 62% O and 38% Zn, and the highest one's 100% O.", "Where the gap without exact exchange is narrow or closed, as it is here, HSE06's electronic permittivity can be far off.", "The structure's symmetry forbids piezoelectricity.", "For comparison, the crystal was relaxed again and calculated wholly in PBEsol, with a U of 2.4 eV on V. Its volume there is 0.2% smaller, and its space group is Imma. Its gap on the k-mesh is then 1.31 eV. That gives a mean electronic permittivity of 4.91 and no firm static one, with the lowest vibration at 147i cm⁻¹. That relaxation, and any run in PBEsol with phonons or Berry phases, count in this record's times, but not in its values.", "The remaining notes are on the crystal's structure and ground state.", "The crystal's structure is within 0.1 Å of space group Imma.", "The crystal's relaxation began in space group Imma with 14 atoms in the primitive cell, and didn't keep that symmetry."]}, "run_times": {"this_property": ["r²SCAN+U finite-difference Γ-point phonons with their ground state (28 atoms, 72 k-points, spin-polarised): 34 min on 16 vCPUs (Intel Xeon).", "r²SCAN+U single point with Berry-phase polarisation, 26 runs (28 atoms, 245 k-points, spin-polarised): 39 s to 9.9 min each on 16 vCPUs, summing to 97 min.", "HSE06 single point (28 atoms, 36 k-points, spin-polarised): 10 min on 16 vCPUs (AMD EPYC).", "HSE06 DFPT permittivity and Born charges with their ground state (28 atoms, 36 k-points, further k-points of its own for the field's response, spin-polarised): 15 min on 32 vCPUs (Intel Xeon).", "PBEsol+U single point, 2 runs (28 atoms, 36 k-points, spin-polarised): 16 to 21 s each on 4 vCPUs (AMD EPYC).", "PBEsol+U search for the lowest filling of the orbitals (28 atoms, 8 k-points, spin-polarised, light settings): 54 s on 4 vCPUs (AMD EPYC).", "PBEsol+U relaxation, 2 runs (28 atoms, spin-polarised): 23 s (36 k-points, 7 steps) and 26 s (150 k-points, 2 steps) on 16 vCPUs (AMD EPYC).", "PBEsol+U single point with band energies, 2 runs (28 atoms, 150 k-points, spin-polarised): 18 s (bands at 20 k-points) and 36 s (bands at 97 k-points) on 16 vCPUs (AMD EPYC).", "PBEsol+U DFPT Γ-point phonons, permittivity and Born charges with their ground state (28 atoms, 72 k-points, 144-point k-mesh for the field's response in a reduced basis, spin-polarised): 91 min on 32 vCPUs (Intel Xeon).", "Together these used 94 vCPU-hours."]}}